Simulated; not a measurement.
{"material": "amorphous SiO₂/largely crystalline HfO₂ with an oxide layer of 75% Ac and 25% Gd", "family": "dipole layers between amorphous silica and largely crystalline hafnia", "design": {"dopant": "Gd", "codopant": "Ac", "share": 75}, "added_cations_1e14_per_cm2": {"Ac": 5.44, "Gd": 1.81}, "method": "Learned potentials made this structure. NEP89 quenched the two films, and PET-MAD relaxed them, and then, with every mass set to 25 u, melted the middle of the stack at 5000 K, held it at 3200 K for 4.5 ps, cooled it to 1400 K in 9 ps and then to 100 K, and relaxed it. r²SCAN in VASP at 420 eV (PAW, Γ point, dipole correction) then relaxed it for up to 12 steps, towards 0.12 eV/Å. Atoms tagged 0 stayed where the potentials put them, and those tagged 2 moved as one body. A threshold shift is the vacuum step of a blank, which is the same stack with a layer of HfO₂, less this stack's. The learned potential is poor for open 4f shells, so it melted Y in place of Gd, and only the DFT relaxation tells the two apart. There Gd is trivalent, with its 4f electrons held in the core, so their levels are left out of the gap. Our DFT code has no PAW file of Eu, Gd or Yb with 4f in the core, so VASP calculated these cells. The undoped ones are our DFT code's.", "check_against_measurements": "This method missed its check: for six elements, differences between mean shifts were 0.32 V off, where 0.25 was allowed and predicting no change gives 0.44. That supports a large change's direction, and not its size. The other quantities are unchecked. No measured shift was compared for Ac. Measured with Gd alone, in other stacks: about −0.35 V from a cap of unknown dose, though +0.11 V without the gate's silicon overlayer (Caraveo-Frescas et al., Applied Physics Letters, 2012).", "limits": "There is no silicon channel, gate metal or fixed charge, and the layer was put at the interface by hand. The potentials have no explicit long-range electrostatics. PET-MAD's energies favour large dipoles more than r²SCAN's do, so it probably exaggerates differences between layers. The slab's free faces can set its gap. The melt's height is fixed by an assumed volume for each oxide, which the added thickness mostly repeats.", "note": "This is one small glass. Its step scatters from glass to glass by 0.6 to 1.2 V, depending on the layer, so only the mean of many is a prediction. A state's shares are of its weight inside VASP's PAW spheres, and another division would give other shares.", "zero_of_the_shifts": "The blank only adds HfO₂ to HfO₂, which should shift nothing, yet its vacuum step lies 0.26 ± 0.05 V from that of the stack with no layer, for an unknown cause. So the zero of these shifts is unsure by about that much, and those from the blank were mostly more negative than the measured ones.", "threshold_shift_of_all_cells_V": {"mean": -0.62, "standard_error": 0.065, "cells": 128, "mean_from_the_stack_with_no_layer": -0.355}, "r2SCAN": {"vacuum_step_hafnia_less_silica_eV": -1.647, "slab_gap_eV": 3.726, "highest_filled_state_shares": {"O": 0.91, "Si": 0.01, "Hf": 0.0, "Ac": 0.08, "Gd": 0.0}, "lowest_empty_state_shares": {"O": 0.13, "Si": 0.0, "Hf": 0.86, "Ac": 0.0, "Gd": 0.0}, "threshold_shift_V": 0.259, "largest_force_left_eV_per_angstrom": 0.185, "dopants": {"Ac": {"effective_coordination_number": 4.93, "oxygen_bond_angstrom": 2.488, "share_of_its_oxygens_on_Si": 0.44, "share_of_its_oxygens_on_Hf": 0.6}, "Gd": {"effective_coordination_number": 5.69, "oxygen_bond_angstrom": 2.321, "share_of_its_oxygens_on_Si": 0.0, "share_of_its_oxygens_on_Hf": 1.0}}, "Si_O_Si_bridges": 43, "oxygens_on_one_Si": 10, "O_O_bonds": 0}, "structure_from_the_learned_potentials": {"cell_angstrom": [10.5, 10.5, 30.0], "elements": "O O O Si O O Si Si O O O O O O Si O O Si Si O O O Si O O Si Si Si Si O O O Si Si O O O O O O O O O Si O Si O O O O O O Si Si Si O Si O Si O Si O O Si O Si Si O O O O O O O Hf O O O Hf O O O Hf O O O O Hf Hf Hf O Hf Hf Hf O Hf Hf O Hf O Hf Hf O O O Hf Hf O O O O O Hf O O O Hf O O O Hf Hf O Hf O Hf Hf O O O O O O O O O Hf O O O O O O O Ac Gd O Ac Ac O O Gd O O O O O O Ac O O O Ac Ac", "tags": "00101011101100111000011000001111010101111000110011001100011111110000110021212221121112122211212111211121221221111212221222212111111222112222121211111111111111111111", "positions_angstrom": [[1.993, 1.491, 8.984], [4.124, 2.274, 7.587], [1.488, 0.307, 11.297], [9.264, 4.665, 6.062], [8.46, 8.731, 10.096], [5.684, 2.677, 5.555], [4.864, 9.602, 9.556], [3.902, 3.57, 11.455], [8.318, 0.734, 10.471], [8.797, 4.752, 7.617], [6.545, 8.599, 12.111], [0.471, 5.988, 10.071], [2.145, 7.383, 8.047], [10.11, 0.345, 8.739], [6.448, 5.006, 10.892], [9.881, 7.441, 12.345], [3.456, 3.473, 9.894], [0.971, 0.713, 7.976], [4.201, 2.12, 5.981], [4.209, 0.537, 5.619], [8.827, 8.846, 6.072], [1.364, 6.934, 15.567], [8.727, 10.172, 9.32], [0.707, 1.694, 6.693], [6.186, 9.282, 6.051], [2.077, 8.446, 6.814], [9.853, 7.606, 6.382], [4.667, 9.713, 6.44], [0.808, 8.462, 15.788], [8.382, 8.027, 14.484], [1.656, 6.125, 12.492], [6.569, 4.447, 9.362], [0.854, 7.152, 9.011], [8.924, 3.655, 11.488], [7.365, 2.613, 7.686], [7.407, 4.124, 11.916], [4.688, 10.034, 8.028], [5.479, 0.283, 10.487], [2.371, 8.808, 12.51], [0.993, 8.413, 10.098], [4.968, 2.406, 11.823], [10.065, 7.369, 8.008], [2.804, 2.816, 5.408], [7.881, 3.848, 8.604], [5.866, 8.325, 9.596], [8.434, 0.82, 12.068], [1.689, 9.894, 7.419], [1.978, 3.761, 7.685], [9.975, 4.765, 12.091], [7.149, 6.454, 10.846], [3.549, 8.567, 6.139], [7.71, 10.076, 8.075], [5.461, 0.883, 12.002], [0.286, 6.214, 11.699], [2.926, 2.761, 8.554], [8.186, 3.61, 5.389], [1.425, 3.113, 6.3], [3.464, 9.164, 10.231], [9.469, 8.597, 13.451], [9.179, 10.059, 12.744], [7.062, 8.079, 10.688], [9.242, 2.265, 12.333], [4.465, 0.078, 13.002], [2.012, 9.321, 10.995], [9.304, 6.249, 5.646], [7.235, 2.443, 6.064], [7.643, 9.903, 6.465], [7.726, 0.898, 5.773], [8.9, 3.492, 9.874], [2.699, 3.413, 12.5], [0.268, 4.088, 5.729], [0.856, 7.983, 5.83], [8.274, 4.829, 24.558], [2.781, 5.035, 16.637], [1.73, 3.076, 24.182], [1.77, 4.907, 20.027], [8.272, 1.33, 24.554], [0.259, 10.077, 22.797], [9.645, 8.326, 23.083], [3.83, 9.902, 18.73], [1.293, 10.292, 19.174], [0.257, 3.078, 22.795], [2.187, 0.589, 17.49], [10.211, 8.444, 16.97], [9.542, 4.814, 20.959], [2.982, 10.084, 22.599], [9.467, 6.703, 18.83], [1.731, 10.077, 24.184], [1.731, 6.576, 24.178], [6.982, 6.577, 24.186], [6.234, 9.235, 17.514], [5.713, 5.136, 18.864], [4.397, 8.329, 23.081], [2.822, 9.943, 20.524], [3.025, 8.329, 24.55], [8.174, 10.275, 20.525], [0.182, 8.429, 19.136], [4.052, 1.144, 16.766], [6.978, 3.076, 24.183], [6.848, 5.339, 17.197], [8.522, 3.067, 20.449], [3.708, 3.148, 16.492], [0.582, 1.328, 24.61], [4.435, 7.384, 15.366], [3.025, 4.826, 24.549], [9.645, 1.327, 23.083], [3.105, 7.021, 16.723], [5.834, 8.331, 24.611], [5.507, 3.076, 22.793], [1.517, 8.221, 20.713], [7.49, 1.568, 19.469], [9.219, 8.365, 20.845], [9.236, 1.235, 17.803], [2.983, 6.579, 22.595], [0.27, 9.089, 14.393], [5.509, 6.579, 22.796], [4.392, 1.326, 23.083], [0.584, 4.83, 24.608], [4.121, 8.31, 20.881], [8.233, 10.077, 22.6], [6.98, 10.077, 24.183], [9.643, 4.828, 23.083], [8.275, 8.327, 24.556], [5.343, 8.501, 19.161], [0.584, 8.324, 24.609], [8.361, 6.402, 20.479], [2.771, 6.56, 20.325], [4.266, 6.724, 18.532], [4.872, 3.349, 18.429], [7.177, 4.589, 20.109], [6.732, 7.051, 19.47], [8.231, 6.577, 22.6], [0.259, 6.576, 22.789], [5.833, 4.827, 24.608], [7.626, 1.603, 16.73], [3.826, 1.201, 20.867], [4.396, 4.827, 23.079], [5.831, 1.326, 24.609], [2.978, 3.073, 22.596], [3.024, 1.329, 24.559], [4.342, 5.075, 20.715], [8.229, 3.081, 22.599], [9.091, 9.921, 18.754], [5.511, 10.078, 22.79], [2.169, 0.78, 13.43], [3.186, 3.193, 20.179], [6.303, 9.91, 20.142], [7.827, 7.634, 16.722], [0.475, 4.808, 17.923], [1.72, 7.164, 18.442], [0.339, 0.94, 16.742], [5.782, 0.9, 18.112], [9.778, 4.452, 15.758], [4.911, 4.95, 11.474], [2.257, 2.57, 15.222], [6.949, 1.016, 12.682], [9.596, 2.986, 18.716], [2.244, 2.498, 18.24], [1.302, 4.617, 14.257], [2.175, 9.223, 16.308], [5.209, 3.58, 15.382], [9.456, 1.31, 21.025], [7.488, 3.67, 15.434], [4.47, 7.981, 13.07]]}, "structure_after_r2SCAN": {"cell_angstrom": [10.5, 10.5, 30.0], "elements": "O O O Si O O Si Si O O O O O O Si O O Si Si O O O Si O O Si Si Si Si O O O Si Si O O O O O O O O O Si O Si O O O O O O Si Si Si O Si O Si O Si O O Si O Si Si O O O O O O O Hf O O O Hf O O O Hf O O O O Hf Hf Hf O Hf Hf Hf O Hf Hf O Hf O Hf Hf O O O Hf Hf O O O O O Hf O O O Hf O O O Hf Hf O Hf O Hf Hf O O O O O O O O O Hf O O O O O O O Ac Gd O Ac Ac O O Gd O O O O O O Ac O O O Ac Ac", "tags": "00101011101100111000011000001111010101111000110011001100011111110000110021212221121112122211212111211121221221111212221222212111111222112222121211111111111111111111", "positions_angstrom": [[1.993, 1.491, 8.984], [4.124, 2.274, 7.587], [1.596, 0.204, 11.252], [9.264, 4.665, 6.062], [8.544, 8.668, 10.016], [5.684, 2.677, 5.555], [4.92, 9.539, 9.531], [3.99, 3.474, 11.418], [8.308, 0.671, 10.463], [8.797, 4.752, 7.617], [6.675, 8.719, 12.016], [0.49, 5.906, 9.958], [2.145, 7.383, 8.047], [10.11, 0.345, 8.739], [6.484, 4.988, 10.92], [9.944, 7.348, 12.159], [3.514, 3.471, 9.863], [0.971, 0.713, 7.976], [4.201, 2.12, 5.981], [4.209, 0.537, 5.619], [8.827, 8.846, 6.072], [1.624, 6.682, 15.266], [8.749, 10.142, 9.3], [0.707, 1.694, 6.693], [6.186, 9.282, 6.051], [2.077, 8.446, 6.814], [9.853, 7.606, 6.382], [4.667, 9.713, 6.44], [1.032, 8.184, 15.514], [8.467, 7.87, 14.277], [1.752, 5.995, 12.315], [6.606, 4.485, 9.375], [0.854, 7.152, 9.011], [8.962, 3.583, 11.443], [7.365, 2.613, 7.686], [7.467, 4.097, 11.916], [4.688, 10.034, 8.028], [5.522, 0.224, 10.449], [2.475, 8.665, 12.463], [1.028, 8.36, 10.105], [5.107, 2.346, 11.715], [10.065, 7.369, 8.008], [2.804, 2.816, 5.408], [7.881, 3.848, 8.604], [5.948, 8.276, 9.528], [8.465, 0.731, 12.053], [1.689, 9.894, 7.419], [1.978, 3.761, 7.685], [10.039, 4.67, 11.995], [7.125, 6.46, 10.942], [3.549, 8.567, 6.139], [7.71, 10.076, 8.075], [5.521, 0.803, 11.976], [0.358, 6.108, 11.584], [2.926, 2.761, 8.554], [8.186, 3.61, 5.389], [1.425, 3.113, 6.3], [3.544, 9.018, 10.189], [9.555, 8.477, 13.284], [9.283, 10.001, 12.692], [7.14, 8.076, 10.64], [9.244, 2.203, 12.317], [4.531, -0.01, 12.949], [2.108, 9.219, 10.975], [9.304, 6.249, 5.646], [7.235, 2.443, 6.064], [7.643, 9.903, 6.465], [7.726, 0.898, 5.773], [8.901, 3.416, 9.837], [2.796, 3.243, 12.443], [0.268, 4.088, 5.729], [0.856, 7.983, 5.83], [8.468, 4.437, 24.206], [3.018, 4.748, 16.384], [1.924, 2.684, 23.83], [2.002, 4.565, 19.731], [8.465, 0.938, 24.202], [0.452, 9.685, 22.445], [9.838, 7.934, 22.732], [4.047, 9.502, 18.407], [1.505, 9.913, 18.886], [0.45, 2.686, 22.443], [2.365, 0.255, 17.222], [10.471, 8.088, 16.724], [9.737, 4.414, 20.632], [3.175, 9.692, 22.247], [9.699, 6.32, 18.54], [1.924, 9.685, 23.832], [1.924, 6.184, 23.826], [7.175, 6.185, 23.834], [6.459, 8.826, 17.21], [5.908, 4.774, 18.545], [4.59, 7.937, 22.729], [3.05, 9.548, 20.186], [3.218, 7.937, 24.198], [8.388, 9.89, 20.179], [0.404, 8.053, 18.829], [4.169, 0.815, 16.44], [7.171, 2.684, 23.831], [6.911, 4.95, 16.855], [8.722, 2.676, 20.089], [3.865, 2.847, 16.237], [0.775, 0.936, 24.258], [4.699, 7.058, 15.174], [3.218, 4.434, 24.197], [9.838, 0.935, 22.731], [3.329, 6.7, 16.463], [6.027, 7.939, 24.259], [5.7, 2.684, 22.441], [1.744, 7.848, 20.406], [7.712, 1.166, 19.125], [9.429, 7.978, 20.528], [9.426, 0.854, 17.477], [3.177, 6.187, 22.243], [0.396, 8.869, 14.195], [5.703, 6.187, 22.444], [4.586, 0.934, 22.731], [0.777, 4.438, 24.256], [4.349, 7.934, 20.566], [8.426, 9.686, 22.248], [7.173, 9.685, 23.831], [9.836, 4.436, 22.731], [8.468, 7.935, 24.204], [5.581, 8.131, 18.842], [0.777, 7.932, 24.257], [8.568, 6.002, 20.139], [3.001, 6.2, 19.999], [4.47, 6.367, 18.27], [5.024, 3.02, 18.123], [7.409, 4.199, 19.736], [6.95, 6.659, 19.147], [8.425, 6.185, 22.248], [0.453, 6.185, 22.437], [6.026, 4.435, 24.256], [7.852, 1.212, 16.378], [4.06, 0.784, 20.572], [4.589, 4.435, 22.727], [6.024, 0.935, 24.257], [3.171, 2.681, 22.244], [3.217, 0.937, 24.207], [4.564, 4.708, 20.433], [8.422, 2.689, 22.247], [9.322, 9.551, 18.442], [5.704, 9.686, 22.438], [2.212, 0.563, 13.458], [3.411, 2.804, 19.866], [6.529, 9.513, 19.838], [8.089, 7.14, 16.452], [0.7, 4.419, 17.64], [1.947, 6.816, 18.153], [0.531, 0.554, 16.426], [6.009, 0.496, 17.643], [9.778, 4.35, 15.551], [4.954, 4.893, 11.501], [2.279, 2.4, 15.124], [7.003, 0.966, 12.704], [9.818, 2.573, 18.408], [2.405, 2.142, 17.974], [1.367, 4.431, 14.058], [2.389, 8.977, 15.992], [5.323, 3.138, 15.046], [9.653, 0.927, 20.702], [7.604, 3.293, 14.989], [4.607, 7.816, 12.904]]}, "run_times": ["melt and quench of 2 cells with the learned potential PET-MAD, 64 runs (164 atoms): 2,941 to 5,178 s each on 4 vCPUs (AMD EPYC, Intel Xeon).", "r²SCAN relaxation in VASP, 128 runs (164 atoms): 1,108 to 4,688 s each on 16 vCPUs (AMD EPYC, Intel Xeon).", "HSE06 single point in VASP, 4 runs (164 atoms): 1,620 to 2,258 s each on 16 vCPUs (AMD EPYC, Intel Xeon)."]}